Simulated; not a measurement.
{"formula": "Ge13Sb13Te32", "space_group": "P1", "property": "Bader charges", "method": {"name": "r²SCAN+rVV10, with Bader's analysis of the density", "program": "our DFT code", "known_error": "In our tests on over 100 crystals, our DFT code's and VASP's mean charges of an element differed by 0.01 e in the median, and by about 0.3 e at most, in perchlorates, where our DFT code's match a calculation with all the electrons."}, "notes": ["Sites are numbered by element in the order of the structure's list, and are given only where an element's atoms differ by 0.05 e or more.", "A Bader charge is not an oxidation state: in a salt it's usually smaller, and in an alloy it also counts how the atoms share the space.", "Our own script averages the atoms' charges, and gives any maximum of the density on a bond between two like atoms of a non-metal or metalloid to those atoms.", "Electrons between the atoms, as in an electride, count as an atom's unless the density has a maximum there.", "The values leave out spin–orbit coupling."], "values": {"mean_charges_e": {"Ge": 0.4, "Sb": 0.53, "Te": -0.38}, "charges_of_unlike_sites_e": {"Ge1": 0.38, "Ge2": 0.38, "Ge3": 0.38, "Ge4": 0.4, "Ge5": 0.44, "Ge6": 0.4, "Ge7": 0.39, "Ge8": 0.47, "Ge9": 0.37, "Ge10": 0.42, "Ge11": 0.41, "Ge12": 0.42, "Ge13": 0.4, "Sb1": 0.54, "Sb2": 0.52, "Sb3": 0.57, "Sb4": 0.53, "Sb5": 0.49, "Sb6": 0.5, "Sb7": 0.58, "Sb8": 0.5, "Sb9": 0.51, "Sb10": 0.49, "Sb11": 0.52, "Sb12": 0.51, "Sb13": 0.58, "Te1": -0.39, "Te2": -0.38, "Te3": -0.41, "Te4": -0.37, "Te5": -0.38, "Te6": -0.37, "Te7": -0.42, "Te8": -0.34, "Te9": -0.38, "Te10": -0.38, "Te11": -0.41, "Te12": -0.36, "Te13": -0.37, "Te14": -0.39, "Te15": -0.39, "Te16": -0.41, "Te17": -0.37, "Te18": -0.4, "Te19": -0.36, "Te20": -0.34, "Te21": -0.33, "Te22": -0.36, "Te23": -0.38, "Te24": -0.39, "Te25": -0.39, "Te26": -0.39, "Te27": -0.38, "Te28": -0.34, "Te29": -0.36, "Te30": -0.38, "Te31": -0.38, "Te32": -0.39}, "mean_basin_volumes_Å3": {"Ge": 21.0, "Sb": 26.4, "Te": 37.1}}, "structure": {"cell": {"a": 12.142, "b": 12.187, "c": 12.191, "alpha": 88.26, "beta": 89.83, "gamma": 89.71}, "sites": [["Ge", "1a", 0, 0, 0], ["Ge", "1a", -0.0006, 0.0104, 0.4867], ["Ge", "1a", 0.2405, 0.7397, 0.9932], ["Ge", "1a", 0.2627, 0.0073, 0.7356], ["Ge", "1a", 0.258, 0.4947, 0.7326], ["Ge", "1a", 0.2688, 0.5014, 0.2385], ["Ge", "1a", 0.4902, 0.5019, 0.4904], ["Ge", "1a", 0.4968, 0.722, 0.2219], ["Ge", "1a", 0.4978, 0.5011, 0.0015], ["Ge", "1a", 0.7593, 0.9951, 0.7311], ["Ge", "1a", 0.7632, 0.2457, 0.4839], ["Ge", "1a", 0.7735, 0.4943, 0.2368], ["Ge", "1a", 0.9938, 0.5024, 0.4897], ["Sb", "1a", 0.0084, 0.2434, 0.7067], ["Sb", "1a", 0.2511, 0.0118, 0.241], ["Sb", "1a", 0.2421, 0.7248, 0.4871], ["Sb", "1a", 0.2457, 0.2464, 0.9934], ["Sb", "1a", 0.4933, 0.0161, 0.4907], ["Sb", "1a", 0.4969, 0.0018, 0.9916], ["Sb", "1a", 0.5028, 0.2521, 0.7068], ["Sb", "1a", 0.7333, 0.7366, 0.994], ["Sb", "1a", 0.7423, 0.7376, 0.4954], ["Sb", "1a", 0.748, 0.2492, 0.9961], ["Sb", "1a", 0.7636, 0.0058, 0.2359], ["Sb", "1a", 0.9925, 0.4975, -0.0001], ["Sb", "1a", 0.9961, 0.7365, 0.72], ["Te", "1a", 0.0001, 0.9675, 0.2214], ["Te", "1a", -0.003, 0.9872, 0.7166], ["Te", "1a", 0.0019, 0.4853, 0.7152], ["Te", "1a", 0.0043, 0.7377, 0.9692], ["Te", "1a", 0.2436, 0.9794, 0.9701], ["Te", "1a", 0.2408, 0.9876, 0.4786], ["Te", "1a", 0.2536, 0.2311, 0.7156], ["Te", "1a", 0.2435, 0.2431, 0.2272], ["Te", "1a", 0.2566, 0.4822, 0.4693], ["Te", "1a", 0.2562, 0.7241, 0.7215], ["Te", "1a", 0.2519, 0.7281, 0.2151], ["Te", "1a", 0.2579, 0.49, 0.9692], ["Te", "1a", 0.4985, 0.4885, 0.7144], ["Te", "1a", 0.4979, 0.4844, 0.222], ["Te", "1a", 0.4951, 0.7289, 0.967], ["Te", "1a", 0.4983, 0.729, 0.4641], ["Te", "1a", 0.4978, 0.9763, 0.225], ["Te", "1a", 0.4956, 0.9768, 0.7224], ["Te", "1a", 0.5012, 0.2405, 0.9708], ["Te", "1a", 0.5034, 0.2462, 0.4654], ["Te", "1a", 0.7367, 0.2388, 0.2284], ["Te", "1a", 0.7464, 0.488, 0.9642], ["Te", "1a", 0.7467, 0.7252, 0.2244], ["Te", "1a", 0.7546, 0.2298, 0.7135], ["Te", "1a", 0.7497, 0.7324, 0.7241], ["Te", "1a", 0.7596, 0.4821, 0.4671], ["Te", "1a", 0.7545, 0.988, 0.968], ["Te", "1a", 0.7529, 0.9919, 0.4762], ["Te", "1a", 0.9972, 0.234, 0.4653], ["Te", "1a", 0.9999, 0.4769, 0.227], ["Te", "1a", 0.9966, 0.7299, 0.4651], ["Te", "1a", 0.9999, 0.2291, 0.9689]], "relaxed_in": "r²SCAN+rVV10", "starting_structure": "a calculated one from the Materials Project"}, "ground_state": {"method": "r²SCAN+rVV10", "program": "our DFT code", "energy_above_hull_meV_per_atom": 66, "magnetic_order": "none"}, "run_times": {"this_property": ["Our DFT code, r²SCAN+rVV10 single point with Bader charges (58 atoms, 48 k-points): 10 min on 16 vCPUs (AMD EPYC)."]}}